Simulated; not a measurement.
{"material": "amorphous Si₈₉Y₁₁ oxide", "nominal_atomic_percent": {"O": 66.04, "Si": 30.22, "Y": 3.74}, "how_its_cells_were_made": "The learned potential PET-MAD-S 1.6 cooled 6 melts of about 101 atoms (starting temperature 4200 to 4500 K) at 92 to 99 K/ps, with its pressure corrected to DFT's, to 45% of their starting temperature, and then to 300 K in a few ps. VASP, in r²SCAN+rVV10 without spin, then relaxed each glass's atoms and volume at 0 K. Springs kept the hot anions from pairing. So fast a quench leaves more disorder than a real glass has, and the composition may really crystallise or unmix.", "cell": "Number 4 of 6. One cell's values scatter about the glass's.", "atoms_in_the_cell": {"O": 68, "Si": 31, "Y": 4}, "structure": {"method": "A learned potential's quench, last relaxed in r²SCAN+rVV10 by our DFT code.", "cubic_cell_side_angstrom": 11.671, "positions_angstrom": {"O": [[9.95, 9.99, 5.64], [1.2, 10.33, 9.81], [9.51, 8.0, 7.44], [8.02, 0.63, 10.08], [10.04, 4.94, 4.83], [7.58, 9.97, 11.32], [9.71, 1.52, 8.57], [7.26, 4.77, 10.28], [2.09, 6.7, 1.38], [5.54, 11.55, 10.81], [2.95, 6.54, 3.87], [3.79, 8.57, 2.39], [4.98, 0.86, 2.1], [1.6, 4.36, 3.38], [7.62, 6.22, 2.06], [1.19, 4.78, 8.49], [7.36, 0.53, 0.87], [2.54, 6.31, 10.55], [3.83, 3.38, 2.05], [9.97, 6.24, 9.35], [1.53, 4.28, 0.34], [8.97, 7.99, 0.7], [1.65, 1.95, 2.19], [10.22, 6.45, 2.58], [2.0, 5.06, 5.92], [10.78, 8.68, 9.67], [4.08, 7.95, 9.19], [10.38, 11.19, 10.25], [3.4, 5.9, 7.96], [6.41, 3.07, 1.7], [5.85, 2.96, 4.15], [8.4, 3.37, 3.65], [7.52, 4.85, 5.64], [0.07, 6.35, 11.35], [0.84, 10.6, 5.71], [11.1, 10.52, 7.88], [4.88, 4.57, 5.83], [10.2, 1.81, 11.32], [0.39, 6.5, 4.43], [4.66, 2.25, 11.5], [3.33, 11.13, 5.29], [7.28, 1.01, 3.31], [11.34, 3.11, 7.5], [9.09, 2.85, 6.22], [5.42, 9.12, 4.47], [5.95, 6.93, 5.51], [5.69, 3.52, 8.48], [4.94, 2.02, 6.4], [4.95, 5.58, 10.05], [3.12, 3.31, 7.65], [5.36, 9.02, 7.19], [6.17, 10.3, 2.38], [8.19, 8.04, 9.75], [9.61, 7.53, 4.85], [2.74, 9.23, 7.06], [10.68, 0.82, 6.2], [4.76, 6.31, 1.89], [3.85, 10.39, 9.05], [2.13, 0.04, 7.74], [6.46, 7.64, 0.15], [9.41, 5.44, 0.24], [4.53, 1.37, 8.92], [7.62, 8.91, 5.87], [10.98, 4.07, 10.14], [1.04, 2.28, 9.7], [6.42, 5.83, 7.8], [2.89, 0.45, 10.58], [3.26, 2.72, 4.44]], "Si": [[2.4, 4.75, 7.44], [6.05, 8.53, 5.82], [4.43, 0.99, 10.47], [4.55, 2.57, 7.87], [2.46, 11.2, 9.27], [4.65, 3.07, 5.19], [2.48, 3.04, 2.99], [1.56, 5.84, 0.09], [6.17, 5.5, 6.22], [6.18, 4.91, 9.12], [1.74, 5.6, 4.42], [8.78, 3.99, 5.13], [7.79, 8.39, 11.28], [4.89, 2.38, 1.43], [9.61, 7.77, 9.02], [10.52, 5.52, 10.69], [9.1, 6.52, 1.43], [4.02, 9.11, 8.08], [3.68, 6.44, 9.46], [0.31, 3.48, 8.96], [10.19, 2.05, 7.13], [3.34, 7.0, 2.35], [2.29, 10.71, 6.43], [7.07, 2.62, 3.2], [9.62, 0.97, 10.11], [11.06, 10.93, 6.34], [9.19, 8.61, 5.98], [10.48, 6.35, 4.18], [6.54, 0.15, 2.17], [11.3, 10.19, 9.42], [7.13, 11.48, 11.11]], "Y": [[0.6, 2.37, 0.15], [6.29, 5.39, 0.43], [6.1, 8.02, 2.43], [4.08, 10.45, 3.48]]}}, "density": {"method": "The volume that VASP's r²SCAN+rVV10 gave after the learned potential's quench.", "known_error": "It was 4% from the measured density (root mean square) in 45 oxide glasses and dense films.", "caution": "Some of these results are doubtful; see the notes after them.", "g_per_cm3": 2.42, "notes_on_the_results": {"caution": ["In this cell, 7.8% of the volume lies over 2.2 Å from any atom, where another cell of this glass has 2%. Such holes can put the density, the conductivity and the dielectric constants far under a dense film's."]}}, "thermal_conductivity": {"method": "Calculated by the harmonic theory of Allen and Feldman, in r²SCAN+rVV10 without spin, by our plane-wave PAW DFT code. That relaxed the cell's atoms again at its volume, to 0.003 eV/Å, and found its force constants by perturbation theory, at 500 eV and Γ. They were interpolated to 4×4×4 wavevectors, with the long-ranged forces of the Born charges. A mode's diffusivity sums its couplings to the others by the heat flux, and we gave that sum's delta function a Gaussian's standard deviation of 1.4 meV, which is four spacings of the lower half of the modes. The modes have Bose–Einstein statistics, and the structure is frozen at every temperature. Anharmonicity, the long free paths of sound waves, any electrons' heat and a film's interfaces are left out.", "known_error": "It usually reads low, and it failed its check on films. For about 55 bulk oxide glasses at room temperature, it gave a median 0.8 of the measured value, and 0.65 to 1.1 for eight in ten. About a quarter of those were measured as diffusivities, which we multiplied by our own heat capacities. For 19 oxide and nitride films the median was 0.8 too, but that range was 0.5 to 1.6, and it predicted the changes between one laboratory's films no better than assuming none. In–Zn and In–Ga–Zn oxides read 0.45 to 0.75, and no oxide of Hf or Zr could be checked. Other temperatures are nearly unchecked, and the cold values can be much lower still, as Si₃N₄'s was at 100 K.", "cautions": ["Some of these results are doubtful; see the notes after them."], "at_300_k_w_per_m_k": 0.794, "along_x_y_and_z_at_300_k_w_per_m_k": [0.812, 0.741, 0.83], "by_temperature_w_per_m_k": {"100 K": 0.419, "150 K": 0.566, "200 K": 0.667, "250 K": 0.74, "300 K": 0.794, "400 K": 0.869, "500 K": 0.915, "600 K": 0.945}, "notes_on_the_results": {"cautions": ["In this cell, some interpolated modes away from Γ are imaginary, and are left out."]}}, "dielectric_response": {"method": "Perturbation theory in r²SCAN+rVV10 by our DFT code, on a shifted 2×2×2 mesh, with the ions' part from the harmonic modes at Γ. One soft mode can dominate that part in a cell.", "known_error": "These weren't themselves checked against measurements. In 356 oxide cells both constants were a median 2% above those of a method in VASP, whose static constant erred by about 25% against measured oxides. That one was 1.6 to 1.8 times too high for five of nine films with much La or Zr, and only 0.4 to 0.6 of the four highest measured constants, those of Nb₂O₅, SrTa₂O₆, LaLuO₃ and a bismuth borate.", "electronic_dielectric_constant": 2.24, "static_dielectric_constant": 4.65, "mean_born_charges_e": {"O": -1.66, "Si": 3.2, "Y": 3.4}}, "run_times": ["r²SCAN+rVV10 relaxation, perturbation theory with a field and Allen–Feldman sums in our DFT code (103 atoms): 508 s on 16 vCPUs (AMD EPYC)."]}